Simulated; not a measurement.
{"formula": "CuAl3", "space_group": "Pnma", "property": "orbital make-up of the electronic states", "method": {"name": "r²SCAN, with Löwdin's projections of the states", "program": "our DFT code", "known_error": "In our tests on 61 crystals, our DFT code and VASP agreed within 0.05 eV on a centre and 1 point on a share nine times in ten, but another choice of orbitals often changes a share by 10 to 60% of itself, and typically moves a centre by 0.1 eV, or by 0.3 for an early metal's d and 0.7 for a metal's p."}, "notes": ["Our DFT code projects the states on free atoms' orbitals, made orthogonal by Löwdin's method, and our own script averages over energy, so counts and shares are approximate.", "A shell's centre is the mean energy of the middle 80% of its filled states, over all its element's atoms, and its marks are the means around their 10% and 90% points. Its count includes its share of the bonds, so a formally empty shell has one too.", "Energies are from the Fermi level, and states are counted down to −12 eV, or −17 for Al 3p. A shell may have gaps between its marks, so its centre is a mean and needn't be a level. Weight in a distant band can pull a mark far out, and the centre too.", "Densities of states are of both spins, and are converged to about 5%, except beside narrow peaks and in dips. Those at the Fermi level are averaged over about 0.1 eV, so beside a steep edge they take in its tail.", "The rest of the states lies in shells that aren't named, such as most elements' outer s, or in no orbital, as between the atoms. Most metals' empty p shells aren't projected on, so their neighbours' counts and shares take in part of that weight."], "caution": "The crystal's structure or ground state is in some doubt; see the notes after the results.", "structure": {"cell": {"a": 6.391, "b": 7.555, "c": 5.021}, "sites": [["Cu", "4c", 0.1256, 0.25, 0.0548], ["Al", "4c", 0.0051, 0.25, 0.579], ["Al", "8d", 0.1758, 0.5456, 0.8475]], "relaxed_in": "r²SCAN", "starting_structure": "a calculated one from the Alexandria database"}, "values": {"filled_shells": {"Cu 3d": {"electrons_per_atom": 9.7, "centre_eV": -4.77, "lower_mark_eV": -5.6, "upper_mark_eV": -3.7}, "Al 3p": {"electrons_per_atom": 2.2, "centre_eV": -4.43, "lower_mark_eV": -8.8, "upper_mark_eV": -1.0}}, "states_at_the_fermi_level_per_eV_per_atom": 0.3, "mean_states_per_eV_per_atom_in_ranges_from_the_fermi_level": {"−1.5 to 0 eV": 0.28, "−0.3 to 0 eV": 0.27, "0 to 0.3 eV": 0.28, "0 to 1.5 eV": 0.36}, "shares_at_the_fermi_level_percent": {"Al 3p": 54, "Cu 3d": 7, "the rest": 39}, "states_at_the_fermi_level_per_eV_per_atom_of_its_element": {"Cu 3d": 0.087, "Al 3p": 0.22}}, "ground_state": {"method": "r²SCAN", "program": "our DFT code", "energy_above_hull_meV_per_atom": 75, "magnetic_order": "none"}, "notes_on_the_results": {"notes": ["Within 1.5 eV of the Fermi level the density of states, per eV and atom and averaged over about 0.1 eV, is highest (0.42) at +1.15 eV. Within 1.5 eV of the Fermi level it is lowest (0.23) at −0.50 eV.", "The remaining notes are on the crystal's structure and ground state.", "Another structure of this formula, one from the Materials Project in space group P4/mmm, lies 11 meV per atom below the crystal."]}, "run_times": {"this_property": ["Our DFT code, r²SCAN single point with density of states (16 atoms, 210 k-points, 1,287-point k-mesh for the density of states): 30 s on 16 vCPUs (AMD EPYC)."]}}